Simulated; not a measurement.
{"formula": "Mg2ZnAl2", "space_group": "C2/c", "property": "electric field gradients and quadrupole couplings", "method": {"name": "r²SCAN", "program": "dft", "known_error": "In our tests on 74 crystals, 83 quadrupole couplings of various elements lay typically 10% from the measured ones, and within 25% four times in five, though small ones can be far off."}, "notes": ["The gradients are for atoms at rest. Vzz is the tensor's principal value of largest size. A coupling is the size of eQVzz/h, for the isotope's tabulated quadrupole moment Q (Stone, IAEA, INDC(NDS)-0833, 2021)."], "caution": "Some of these results are doubtful; see the notes after them.", "values": {"sites": {"Mg": {"Vzz_1e21_V_per_m2": -0.58, "asymmetry": 0.49, "isotope": "25Mg", "quadrupole_coupling_size_MHz": 2.8, "highest_NQR_line_MHz": 0.805}, "Zn": {"Vzz_1e21_V_per_m2": 3.03, "asymmetry": 0.3, "isotope": "67Zn", "quadrupole_coupling_size_MHz": 8.94, "highest_NQR_line_MHz": 2.64}, "Al": {"Vzz_1e21_V_per_m2": -0.97, "asymmetry": 0.91, "Vzz_axis": "at 16° to its shortest bond (to Al)", "isotope": "27Al", "quadrupole_coupling_size_MHz": 3.43, "highest_NQR_line_MHz": 0.921}}}, "structure": {"cell": {"a": 11.073, "b": 7.106, "c": 4.925, "beta": 95.09}, "sites": [["Mg", "8f", 0.0999, 0.1669, 0.0245], ["Zn", "4e", 0, 0.5065, 0.25], ["Al", "8f", 0.2002, 0.4131, 0.5327]], "relaxed_in": "r²SCAN", "starting_structure": "a calculated one from the Alexandria database"}, "ground_state": {"method": "r²SCAN", "program": "dft", "energy_above_hull_meV_per_atom": 90, "magnetic_order": "none"}, "notes_on_the_results": {"notes": ["By Löwdin's projections, Al's p orbital along the axis of Vzz holds 0.98 electrons, and the two across it 0.98 each on average. These counts move charge from anions to cations, so they compare only between sites with like neighbours, and to about 0.03 electron. In our tests an imbalance of under 0.2 electron followed the gradient poorly.", "At Mg and Zn, a coarser mesh of k-points may change the gradient by up to a quarter, or by 0.04 × 10²¹ V/m² where it is small.", "Where the asymmetry is near 1, Vzz's sign and axis say little."]}, "run_times": {"this_property": ["r²SCAN single point with electric field gradients, 2 runs (10 atoms): 11 s (1,008 k-points) and 18 s (2,304 k-points) on 16 vCPUs (AMD EPYC).", "r²SCAN single point (10 atoms, 480 k-points): 8 s on 16 vCPUs (AMD EPYC).", "Together these used 9.9 vCPU-minutes."]}}